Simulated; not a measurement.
{"formula": "MnTa3S8", "space_group": "P6_3mc", "property": "Bader charges", "method": {"name": "r²SCAN, with Bader's analysis of the density", "program": "our DFT code", "known_error": "In our tests on over 100 crystals, our DFT code's and VASP's mean charges of an element differed by 0.01 e in the median, and by about 0.3 e at most, in perchlorates, where our DFT code's match a calculation with all the electrons."}, "notes": ["A Bader charge is not an oxidation state: in a salt it's usually smaller, and in an alloy it also counts how the atoms share the space.", "Our own script averages the atoms' charges, and gives any maximum of the density on a bond between two like atoms of a non-metal or metalloid to those atoms.", "Electrons between the atoms, as in an electride, count as an atom's unless the density has a maximum there.", "The values leave out spin–orbit coupling.", "The remaining notes are on the crystal's structure and ground state.", "Without a U, r²SCAN can turn an insulating sulfide or selenide with moments into a metal, as r²SCAN did GaV₄S₈ in our tests, though most such metals had no gap in HSE06 either.", "r²SCAN can give a metal moments that are too large, or that the real one lacks, and can choose the wrong order."], "values": {"mean_charges_e": {"Mn": 1.32, "Ta": 2.12, "S": -0.96}, "mean_basin_volumes_Å3": {"Mn": 10.7, "Ta": 12.0, "S": 24.6}}, "structure": {"cell": {"a": 6.937, "c": 11.701}, "sites": [["Mn", "2b", "1/3", "2/3", 0], ["Ta", "6c", 0.1664, 0.8336, 0.2534], ["S", "2a", 0, 0, 0.128], ["S", "2b", "1/3", "2/3", 0.3781], ["S", "6c", 0.1655, 0.8345, 0.8702], ["S", "6c", 0.4966, 0.5034, 0.1286]], "relaxed_in": "r²SCAN", "starting_structure": "a calculated one from the Alexandria database"}, "ground_state": {"method": "r²SCAN", "program": "our DFT code", "energy_above_hull_meV_per_atom": 27, "magnetic_order": "ferromagnetic"}, "run_times": {"this_property": ["Our DFT code, r²SCAN single point with Bader charges (24 atoms, 240 k-points, spin-polarised): 82 s on 16 vCPUs (Intel Xeon)."]}}